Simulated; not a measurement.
{"formula": "BaLaFeO4", "space_group": "I4mm", "property": "refractive index and optical absorption", "method": {"name": "r²SCAN+U by independent particles, moved to HSE06's gap, without excitons, local fields, phonons or spin–orbit coupling", "program": "dft", "known_error": "We have no test on magnets, and in our tests on 54 other crystals with direct gaps over 1.2 eV, it missed the refractive index measured below the gap by 3% on average."}, "notes": ["In a magnet one shift for all transitions is crude, and those within an ion's own shell, which colour many such crystals, are missing. r²SCAN+U misplaces the f levels of La, so the transitions from or to them are unreliable.", "The onsets share the error of HSE06's gap. In our tests on 44 magnetic insulators of 3d metals, HSE06 missed the measured gap, mostly an edge of absorption, by 0.7 eV on average, and was usually too wide.", "The remaining notes are on the crystal's structure and ground state.", "In our tests on oxides, the gap in r²SCAN with a U missed measured ones by 0.5 eV on average, and was about as often too wide as too narrow.", "r²SCAN+U can choose the wrong magnetic order, or give one to a crystal that really has none."], "values": {"refractive_index_at_long_wavelengths": 2.14, "electronic_permittivity": 4.6, "refractive_index_at_589_nm": 2.22, "refractive_index_at_589_nm_by_polarisation": {"across c": 2.2, "along c": 2.24}, "birefringence_at_long_wavelengths": 0.035, "birefringence_at_589_nm": 0.035, "abbe_number": 22, "onset_of_direct_absorption_at_1_per_μm_eV": 3.68, "onset_above_band_gap_eV": 0.2, "onset_of_direct_absorption_at_10_per_μm_eV": 4.35, "direct_absorption_at_589_nm_per_μm": 0, "efficiency_of_an_ideal_solar_cell_0.5_μm_thick_by_direct_absorption_percent": 0.7}, "structure": {"cell": {"a": 3.951, "c": 12.967}, "sites": [["Ba", "2a", 0, 0, 0], ["La", "2a", 0, 0, 0.2842], ["Fe", "2a", 0, 0, 0.6465], ["O", "2a", 0, 0, 0.4681], ["O", "2a", 0, 0, 0.8045], ["O", "4b", 0, 0.5, 0.1546]], "relaxed_in": "r²SCAN+U (U = 2.5 eV on Fe)", "starting_structure": "a calculated one from the Materials Project"}, "ground_state": {"method": "r²SCAN+U", "program": "dft", "energy_above_hull_meV_per_atom": 33, "magnetic_order": "antiferromagnetic"}, "notes_on_the_results": {"notes": ["Every transition is moved up by 0.92 eV, which makes the least direct gap 3.49 eV, as in HSE06. That is also its band gap.", "The transition across r²SCAN+U's least direct gap is weak: its Kane energy 2|p|²/m is 0.05 eV, as a mean over polarisations (0.00 across c and 0.14 along c). The first transition at that point whose mean Kane energy is 1 eV or more lies 1.36 eV higher.", "The polarisations' onsets lie close together: their spread, from where one reaches 1 per μm to where all do, is 0.08 eV.", "Up to 10 eV, the mean ε₂, smoothed by 0.1 eV, has peaks of 4.9 at 5.1 eV, 4.2 at 5.7 eV, 4.3 at 6.3 eV and 5.6 at 9.6 eV.", "The remaining notes are on the crystal's structure and ground state.", "Another structure of this formula, one built by analogy with a form of BaLaGaO₄, in space group P2_12_12_1, lies 26 meV per atom below the crystal."]}, "run_times": {"this_property": ["HSE06 single point with band energies (14 atoms, 36 k-points, bands at 3 k-points, spin-polarised): 22 s on 16 vCPUs (AMD EPYC).", "r²SCAN+U single point with independent-particle optics (14 atoms, 200 k-points, 100-point k-mesh for the optics, 149 bands, k·p interpolation between the k-points, spin-polarised): 60 s on 16 vCPUs (AMD EPYC).", "r²SCAN+U single point with independent-particle optics (14 atoms, 200 k-points, 1 k-point for the optics, 67 empty bands, spin-polarised): 39 s on 16 vCPUs (AMD EPYC).", "Together these used 32 vCPU-minutes."]}}